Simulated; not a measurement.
{"formula": "Am4Pd3Au", "space_group": "Pmm2", "property": "relaxed structure and formation energy", "method": {"name": "r²SCAN", "program": "dft", "known_error": "On compounds of Pa to Cm in our tests, with or without rVV10, it missed over 50 measured formation enthalpies by 0.07 to 0.08 eV per atom and 147 volumes by 2.2% on average."}, "notes": ["One compound that might be among its lowest competing phases, Am₁₀Pd₂₁ (structure by analogy, space group C2/m, with 62 atoms in its primitive cell), went uncalculated, so the energy above the hull may be too low.", "DFT took every step of the relaxation. No distortion of lower symmetry was looked for, except any that an order of spins or orbitals brings, so the crystal may be unstable against one.", "The values with spin–orbit coupling rest on a further run, with no atom moved and the spins started along c. All the others leave it out. With Pa to Cm we haven't tested the coupling's effect on the formation energy against measurement, and it can differ much between functionals and between programs.", "The hull is built from a list of measured and predicted phases of these elements, in the same method. Most of those were relaxed by a learned potential and then loosely by DFT, which in a few left the potential's cell as it was.", "In our tests the cohesive energies of 22 transition metals missed by 0.4 eV per atom on average, and a compound carries its elements' errors in proportion.", "In our tests the cohesive energies of Th to Cm missed by up to 1 eV per atom.", "The density takes Am's mass number as 243.", "The states at the Fermi level are averaged over about 0.1 eV.", "A label such as Am1 counts that element's sites, in the structure's order.", "Our list of phases has no other structure of this formula, so none was compared.", "Nearly all the compounds of Am from which the hull is built are copies of like elements' compounds, so a missing competing phase is likelier than usual.", "A partly filled 5f shell has several states in r²SCAN, and a calculation can end in one that is up to 0.1 eV per atom above the lowest, with another gap and another ranking of the magnetic orders. In our tests, r²SCAN's volumes for metals with moments on americium ran from 4 to 15% too large. In our tests against measurement, r²SCAN bound trivalent americium too weakly, by about 0.8 eV for each Am atom, and tetravalent by 0.4. So it can make americium divalent where it really isn't.", "The moments on americium are the spins alone, without the orbital moment. In trivalent americium, the usual kind, the orbital moment cancels the spin, so americium may really have no moment.", "Americium has no stable isotope, so this crystal is radioactive.", "DFT can miss strong correlation in the 5f bands of americium, so the real states at the Fermi level may be quite different.", "r²SCAN can give a metal moments that are too large, or that the real one lacks, and can choose the wrong order."], "caution": "Some of these results are doubtful; see the notes after them.", "structure": {"cell": {"a": 4.04, "b": 4.398, "c": 11.067}, "sites": [["Am", "1a", 0, 0, 0], ["Am", "1b", 0, 0.5, 0.2912], ["Am", "1c", 0.5, 0, 0.5051], ["Am", "1d", 0.5, 0.5, 0.781], ["Pd", "1a", 0, 0, 0.7252], ["Pd", "1b", 0, 0.5, 0.5645], ["Pd", "1c", 0.5, 0, 0.2285], ["Au", "1d", 0.5, 0.5, 0.0669]], "relaxed_in": "r²SCAN", "before_relaxation": {"source": "a guess, made by putting other elements into another crystal's structure, with its cell estimated from like compounds, by learned potentials and a fit to DFT's volumes", "space_group": "Pmm2", "cell": {"a": 3.9, "b": 4.679, "c": 10.953}, "sites": [["Am", "1a", 0, 0, 0], ["Am", "1b", 0, 0.5, 0.2811], ["Am", "1c", 0.5, 0, 0.5019], ["Am", "1d", 0.5, 0.5, 0.7705], ["Pd", "1a", 0, 0, 0.7236], ["Pd", "1b", 0, 0.5, 0.5536], ["Pd", "1c", 0.5, 0, 0.2249], ["Au", "1d", 0.5, 0.5, 0.0551]]}}, "values": {"formation_energy_eV_per_atom": -0.686, "energy_above_hull_meV_per_atom": 0, "cohesive_energy_eV_per_atom": 3.8, "band_gap_eV": 0.0, "states_at_fermi_level_per_eV_per_atom": 0.61, "unenhanced_sommerfeld_coefficient_mJ_per_K2_per_mol_of_atoms": 1.44, "density_g_per_cm3": 12.57, "volume_Å3_per_atom": 24.58, "magnetic_order": "ferromagnetic", "kind_of_order_is_decided_in_this_method": true, "net_moment_μB_per_formula_unit": 28.2, "formation_energy_with_spin_orbit_eV_per_atom": -0.709, "band_gap_with_spin_orbit_eV": 0.0, "states_at_fermi_level_with_spin_orbit_per_eV_per_atom": 1.22, "dimensions_of_bonding": 3, "is_polar": true, "nearest_neighbours_Å": {"Pd–Au": 2.83, "Pd–Pd": 2.83, "Am–Pd": 3.02}, "neighbours": {"Am1": "3 Pd (1 at 3.04 and 2 at 3.24 Å), 4 Au at 3.08 Å and 6 Am (4 at 3.85 and 2 at 3.90 Å)", "Am2": "5 Pd (1 at 3.02 and 4 at 3.07 Å), 2 Au at 3.20 Å and 6 Am (4 at 3.81 and 2 at 3.90 Å)", "Am3": "7 Pd (5 at 3.06 and 2 at 3.16 Å) and 6 Am (2 at 3.76 and 4 at 3.81 Å)", "Am4": "6 Pd (4 at 3.05 and 2 at 3.13 Å), 1 Au at 3.16 Å and 6 Am (2 at 3.76 and 4 at 3.85 Å)", "Pd1 and Pd2": "2 Pd at 2.83 Å and 7 Am at 3.02 to 3.16 Å", "Pd3": "2 Au at 2.83 Å and 7 Am (1 at 3.06, 4 at 3.07 and 2 at 3.24 Å)", "Au": "2 Pd at 2.83 Å and 7 Am (4 at 3.08, 1 at 3.16 and 2 at 3.20 Å)"}, "lowest_mixture_of_other_formulas": [{"formula": "AmPd", "space_group": "Cmcm", "share_of_atoms": 0.5, "formation_energy_eV_per_atom": -0.658, "structure_is_by_analogy": true}, {"formula": "Am2PdAu", "space_group": "Amm2", "share_of_atoms": 0.5, "formation_energy_eV_per_atom": -0.715, "structure_is_by_analogy": true}], "energy_above_that_mixture_meV_per_atom": 0}, "notes_on_the_results": {"notes": ["The formation energy is relative to distorted double hcp Am (antiferromagnetic in r²SCAN, unlike the real metal), fcc Pd (ferromagnetic in r²SCAN, unlike the real metal; the moments lower that metal by about 10 meV per Pd atom) and fcc Au.", "The relaxed crystal is itself among the listed phases, one built by analogy with a form of Nd₄Pd₃Au.", "Spin–orbit coupling's change in the states at the Fermi level is so large that it may come from a sharp peak in the density of states, and is then unreliable."]}, "run_times": {"relaxation_and_ground_state": ["r²SCAN single point, 10 runs (8 atoms, spin-polarised): from 64 s (48 k-points) to 3.7 min (168 k-points, light settings) on 4 vCPUs (Intel Xeon), summing to 30 min.", "r²SCAN single point, 26 runs (spin-polarised): from 45 s (16 atoms, 84 k-points, light settings) to 4.3 min (16 atoms, 96 k-points, light settings) on 16 vCPUs (Intel Xeon), summing to 42 min.", "r²SCAN relaxation, 5 runs (spin-polarised): from 59 s (8 atoms, 210 k-points, 3 steps) to 24 min (16 atoms, 216 k-points, 5 steps) on 16 vCPUs, summing to 42 min.", "r²SCAN single point with band energies (8 atoms, 432 k-points, bands at 219 k-points, spin-polarised): 2.8 min on 16 vCPUs (Intel Xeon).", "r²SCAN single point with density of states (8 atoms, 147 k-points, 1,176-point k-mesh for the density of states, spin-polarised): 2.5 min on 16 vCPUs (Intel Xeon).", "r²SCAN+SOC single point with density of states (8 atoms, 147 k-points, 1,176-point k-mesh for the density of states): 28 min on 16 vCPUs (Intel Xeon).", "Together these used 33 vCPU-hours."]}}